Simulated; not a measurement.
{"formula": "TlBaVO4", "space_group": "Pnma", "property": "orbital make-up of the electronic states", "method": {"name": "r²SCAN, with Löwdin's projections of the states", "program": "our DFT code", "known_error": "In our tests on 61 crystals, our DFT code and VASP agreed within 0.05 eV on a centre and 1 point on a share nine times in ten, but another choice of orbitals often changes a share by 10 to 60% of itself, and typically moves a centre by 0.1 eV, or by 0.3 for an early metal's d and 0.7 for a metal's p."}, "notes": ["Our DFT code projects the states on free atoms' orbitals, made orthogonal by Löwdin's method, and our own script averages over energy, so counts and shares are approximate.", "A shell's centre is the mean energy of the middle 80% of its filled states, over all its element's atoms, and its marks are the means around their 10% and 90% points. Its count includes its share of the bonds, so a formally empty shell has one too.", "What a shell has below the lowest energy that is counted, as in the 2s bands of N, O and F, is left out, so its count can be short.", "Energies are from the valence-band top, and states are counted down to −12 eV, or −17 for Tl 6s and Ba 5p. A shell may have gaps between its marks, so its centre is a mean and needn't be a level. Weight in a distant band can pull a mark far out, and the centre too.", "The shares of the highest filled and the lowest empty state are means over any states that are degenerate with them. Those within 0.3 eV can differ, since a flatter band nearby can outweigh that state.", "The rest of the states lies in shells that aren't named, such as most elements' outer s, or in no orbital, as between the atoms. Most metals' empty p shells aren't projected on, so their neighbours' counts and shares take in part of that weight.", "The empty d shell of Ba is projected on for the shares, and not for the counts.", "The d shell of Ba is wide enough to take in part of the neighbours' states, so its weight in the filled states can be too high.", "These states are calculated without spin–orbit coupling, which would split Ba 5p and Tl 6p.", "The remaining notes are on the crystal's structure and ground state.", "In our tests on thirteen oxides of pentavalent V, the gap in r²SCAN was from 13% narrower than the measured one to 30% wider, and more often wider.", "With spin–orbit coupling a gap in r²SCAN is usually too narrow, so it needn't be nearer the real one than the gap without."], "values": {"filled_shells": {"Tl 6s": {"electrons_per_atom": 1.9, "centre_eV": -2.81, "lower_mark_eV": -4.6, "upper_mark_eV": -0.3}, "Tl 6p": {"electrons_per_atom": 0.6, "centre_eV": -2.3, "lower_mark_eV": -4.8, "upper_mark_eV": -0.7}, "Ba 5p": {"electrons_per_atom": 5.9, "centre_eV": -10.22, "lower_mark_eV": -10.4, "upper_mark_eV": -9.2}, "V 3d": {"electrons_per_atom": 3.0, "centre_eV": -2.83, "lower_mark_eV": -3.7, "upper_mark_eV": -2.0}, "O 2p": {"electrons_per_atom": 4.9, "centre_eV": -1.8, "lower_mark_eV": -3.3, "upper_mark_eV": -0.5}}, "shares_within_0.3_eV_of_the_valence_band_top_percent": {"O 2p": 61, "Tl 6s": 30, "V 3d": 4, "Tl 6p": 2, "Ba 5d": 1, "the rest": 3}, "shares_within_0.3_eV_of_the_conduction_band_bottom_percent": {"V 3d": 62, "O 2p": 19, "Tl 6p": 11, "Ba 5d": 4, "the rest": 4}, "shares_of_the_highest_filled_state_percent": {"O 2p": 63, "Tl 6s": 30, "V 3d": 2, "Tl 6p": 1, "Ba 5d": 1, "the rest": 3}, "shares_of_the_lowest_empty_state_percent": {"V 3d": 56, "Tl 6p": 20, "O 2p": 14, "Ba 5d": 4, "the rest": 7}}, "structure": {"cell": {"a": 7.926, "b": 5.897, "c": 10.452}, "sites": [["Tl", "4c", 0.171, 0.25, 0.0723], ["Ba", "4c", 0.496, 0.25, 0.7961], ["V", "4c", 0.2201, 0.25, 0.4201], ["O", "4c", 0.0049, 0.25, 0.4269], ["O", "4c", 0.2928, 0.25, 0.5751], ["O", "8d", 0.2143, 0.5073, 0.8448]], "relaxed_in": "r²SCAN", "starting_structure": "a measured one from the Crystallography Open Database"}, "ground_state": {"method": "r²SCAN", "program": "our DFT code", "energy_above_hull_meV_per_atom": 0, "magnetic_order": "none"}, "notes_on_the_results": {"notes": ["The highest energy at which Ba 5p holds most of the states is −10.01 eV, and the next band begins 0.55 eV above that."]}, "run_times": {"this_property": ["Our DFT code, r²SCAN single point with density of states, 2 runs (28 atoms, 60 k-points, 420-point k-mesh for the density of states): 63 to 70 s each on 16 vCPUs (AMD EPYC).", "Of these, the runs added for the analysis of the shells (methods run: r²SCAN) used 17 vCPU-minutes.", "Of these, the runs added for the analysis of the band edges (methods run: r²SCAN) used 19 vCPU-minutes.", "A calculation may also rest on runs that weren't added for it."]}}